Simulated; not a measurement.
{"formula": "Ba2TiO3F", "space_group": "P4/nmm", "property": "orbital make-up of the electronic states", "method": {"name": "r²SCAN+U (U = 1.4 eV on Ti), with Löwdin's projections of the states", "program": "our DFT code", "known_error": "In our tests on eleven compounds of Cr to Ni, VASP's U, which acts on other orbitals than our DFT code's, gave the d states 1 to 9 points more of the valence edge, in one made the lowest empty state another band's, and moved the d states' centre up by up to 0.4 eV and the anion's p down by up to 0.6 in the five where those were compared, while another choice of orbitals often changes a share by 10 to 60% of itself."}, "notes": ["Our DFT code projects the states on free atoms' orbitals, made orthogonal by Löwdin's method, and our own script averages over energy, so counts and shares are approximate.", "A shell's centre is the mean energy of the middle 80% of its filled states, over all its element's atoms, and its marks are the means around their 10% and 90% points. Its count includes its share of the bonds, so a formally empty shell has one too.", "What a shell has below the lowest energy that is counted, as in the 2s bands of N, O and F, is left out, so its count can be short.", "Energies are from the valence-band top, and states are counted down to −12 eV, or −17 for Ba 5p. A shell may have gaps between its marks, so its centre is a mean and needn't be a level. Weight in a distant band can pull a mark far out, and the centre too.", "The U lowers the filled states of the shell that it acts on and raises the empty ones, so these figures depend on its size.", "The shares of the highest filled and the lowest empty state are means over any states that are degenerate with them. Those within 0.3 eV can differ, since a flatter band nearby can outweigh that state.", "The rest of the states lies in shells that aren't named, such as most elements' outer s, or in no orbital, as between the atoms. Most metals' empty p shells aren't projected on, so their neighbours' counts and shares take in part of that weight.", "The empty d shell of Ba is projected on for the shares, and not for the counts.", "The d shell of Ba is wide enough to take in part of the neighbours' states, so its weight in the filled states can be too high.", "These states are calculated without spin–orbit coupling, which would split Ba 5p.", "The remaining notes are on the crystal's structure and ground state.", "r²SCAN+U can choose the wrong magnetic order, or give one to a crystal that really has none.", "A U can give moments to a compound with one d electron that really has none, as it does the metal SrVO₃, and VO₂, whose ions really pair."], "caution": "The crystal's structure or ground state is in some doubt; see the notes after the results.", "structure": {"origin_choice": 2, "cell": {"a": 4.056, "c": 13.766}, "sites": [["Ba", "2c", 0.25, 0.25, 0.1017], ["Ba", "2c", 0.25, 0.25, 0.3787], ["Ti", "2c", 0.25, 0.25, 0.7638], ["O", "2c", 0.25, 0.25, 0.9083], ["O", "4f", 0.75, 0.25, 0.2544], ["F", "2c", 0.25, 0.25, 0.5798]], "relaxed_in": "r²SCAN+U (U = 1.4 eV on Ti)", "starting_structure": "a calculated one from the Open Quantum Materials Database"}, "values": {"filled_shells": {"Ba 5p": {"electrons_per_atom": 5.8, "centre_eV": -13.7, "lower_mark_eV": -14.3, "upper_mark_eV": -12.5}, "Ti 3d": {"electrons_per_atom": 2.2, "centre_eV": -3.34, "lower_mark_eV": -5.9, "upper_mark_eV": -0.1}, "O 2p": {"electrons_per_atom": 5.1, "centre_eV": -4.4, "lower_mark_eV": -5.7, "upper_mark_eV": -3.4}, "F 2p": {"electrons_per_atom": 5.7, "centre_eV": -7.21, "lower_mark_eV": -7.5, "upper_mark_eV": -6.7}}, "shares_within_0.3_eV_of_the_valence_band_top_percent": {"Ti 3d": 75, "O 2p": 17, "Ba 5d": 5, "the rest": 2}, "shares_within_0.3_eV_of_the_conduction_band_bottom_percent": {"Ti 3d": 84, "Ba 5d": 11, "O 2p": 3, "the rest": 2}, "shares_of_the_highest_filled_state_percent": {"Ti 3d": 72, "O 2p": 22, "Ba 5d": 5, "the rest": 2}, "shares_of_the_lowest_empty_state_percent": {"Ti 3d": 90, "Ba 5d": 7, "O 2p": 1, "the rest": 1}}, "ground_state": {"method": "r²SCAN+U", "program": "our DFT code", "energy_above_hull_meV_per_atom": 38, "magnetic_order": "antiferromagnetic", "kind_of_order_is_decided_in_this_method": false}, "notes_on_the_results": {"notes": ["The highest energy at which Ba 5p holds most of the states is −13.09 eV, and the next band begins 5.45 eV above that.", "The remaining notes are on the crystal's structure and ground state.", "The lowest calculated mixture of competing phases rests on the fitted energy of Ti, with which that metal's compounds are usually off by 0.1 eV for each of its atoms, and seldom by over 0.3. Alloys and other metal-rich compounds of Ti are left out in r²SCAN+U, and one of them might lower the mixture.", "The magnetic order is undecided, since the lowest states are too close to rank with confidence.", "The gap depends on the order: in r²SCAN+U and on the same k-points, another state, with a net moment of 1.0 μB per formula unit, has a gap that is 0.63 eV narrower.", "The electrons with a U may settle in several states, and this is the lowest that a search found in this cell."]}, "run_times": {"this_property": ["Our DFT code, r²SCAN+U single point with density of states, 2 runs (28 atoms, 75 k-points, 400-point k-mesh for the density of states, spin-polarised): 3.5 to 4.4 min each on 16 vCPUs (AMD EPYC).", "Of these, the runs added for the analysis of the shells (methods run: r²SCAN+U) used 70 vCPU-minutes.", "Of these, the runs added for the analysis of the band edges (methods run: r²SCAN+U) used 56 vCPU-minutes.", "A calculation may also rest on runs that weren't added for it."]}}